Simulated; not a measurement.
{"formula": "ZnAl10O16", "space_group": "R3m", "property": "Pockels effect", "method": {"name": "r²SCAN perturbation theory for χ⁽²⁾, the Raman tensors, the Born charges and the vibrations at Γ, in a clamped cell at 0 K and at low optical frequency", "program": "The DFT code, with our own scripts for combining those by Veithen, Gonze and Ghosez's formula", "known_error": "In our tests on ten bulk crystals with gaps over 1.5 eV in r²SCAN, a main entry was typically 16% from the measured one and 0.6 to 1.3 times it, but three or four times off against films of AlN and GaN, and other entries were rougher."}, "notes": ["r is in Voigt's notation, with x along a and z along c. Symmetry gives the entries that aren't listed, and all change sign in the inverted crystal.", "Each largest value is over all polarisations of the light and directions of the field. The field's sense, which isn't given, is the one that makes r positive, and its parts' signs follow that.", "A field E changes the refractive index n by −n³rE/2.", "r²SCAN can make the gap of an oxide of Zn far too narrow and the electrons' response too large, as in our tests it made ZnO's d₃₃ three times what Zu et al. (arXiv:2304.14532) measured.", "The remaining notes are on the crystal's structure and ground state.", "The gap in r²SCAN is typically 20 to 30% too narrow, by our tests."], "values": {"largest_r_pm_per_V": 0.24, "largest_n3r_pm_per_V": 1.26, "largest_n3r_over_the_permittivity_along_the_field_pm_per_V": 0.15, "of_the_largest_r": {"light_polarised": "along c", "field": "along c", "electrons_part_pm_per_V": 0.09, "ions_part_pm_per_V": 0.16, "clamped_permittivity_along_the_field": 8.55, "vibrations_that_give_most": [{"frequency_cm-1": 284, "part_pm_per_V": -0.18, "kinetic_energy": "51% on O and 47% on Al"}, {"frequency_cm-1": 341, "part_pm_per_V": 0.14, "kinetic_energy": "59% on Al and 40% on O"}, {"frequency_cm-1": 651, "part_pm_per_V": 0.11, "kinetic_energy": "51% on O and 49% on Al"}]}, "r_pm_per_V": {"r33": 0.24, "r22": -0.07, "r13": -0.04, "r51": 0.0}, "electrons_parts_pm_per_V": {"r33": 0.09, "r22": -0.01, "r13": -0.01, "r51": -0.01}, "ions_parts_pm_per_V": {"r33": 0.16, "r22": -0.06, "r13": -0.03, "r51": 0.01}, "refractive_indices_for_light_polarised": {"across c": 1.748, "along c": 1.733}}, "structure": {"cell": {"a": 5.656, "c": 27.116}, "sites": [["Zn", "3a", 0, 0, 0.0002], ["Al", "3a", 0, 0, 0.1185], ["Al", "3a", 0, 0, 0.3118], ["Al", "3a", 0, 0, 0.5001], ["Al", "3a", 0, 0, 0.6213], ["Al", "9b", 0.1615, 0.8385, 0.8895], ["Al", "9b", 0.1686, 0.8314, 0.3968], ["O", "3a", 0, 0, 0.1874], ["O", "3a", 0, 0, 0.4344], ["O", "3a", 0, 0, 0.6878], ["O", "3a", 0, 0, 0.9273], ["O", "9b", 0.1542, 0.8458, 0.2676], ["O", "9b", 0.165, 0.835, 0.7629], ["O", "9b", 0.166, 0.834, 0.5237], ["O", "9b", 0.1875, 0.8125, 0.0217]], "relaxed_in": "r²SCAN", "starting_structure": "a calculated one from the Materials Project"}, "ground_state": {"method": "r²SCAN", "program": "dft", "energy_above_hull_meV_per_atom": 29, "magnetic_order": "none"}, "notes_on_the_results": {"notes": ["The electrons' response keeps r²SCAN's own gap, which is about 5.3 eV on its k-mesh, though a mesh can miss the band edges. The cell is clamped, as above its acoustic resonances, so the part that a piezoelectric strain adds is left out.", "The product n³r is largest for about the same light and field as r.", "The ratio of n³r to the clamped permittivity along the field is largest for about the same light and field as r."]}, "run_times": {"this_property": ["r²SCAN DFPT Raman tensors and χ⁽²⁾ with their ground state (27 atoms, 3×3×3 k-mesh, 4×4×4 k-mesh for the density and further k-points of its own for the field's response): 93 s on 16 vCPUs (AMD EPYC).", "r²SCAN DFPT Γ-point phonons, permittivity and Born charges with their ground state (27 atoms, 32 k-points, further k-points of its own for the field's response): 43 s on 16 vCPUs (AMD EPYC).", "Together these used 36 vCPU-minutes."]}}